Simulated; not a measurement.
{"formula": "TiRhAs", "space_group": "Pnma", "property": "Bader charges", "method": {"name": "r²SCAN, with Bader's analysis of the density", "program": "our DFT code", "known_error": "In our tests on over 100 crystals, our DFT code's and VASP's mean charges of an element differed by 0.01 e in the median, and by about 0.3 e at most, in perchlorates, where our DFT code's match a calculation with all the electrons."}, "notes": ["A Bader charge is not an oxidation state: in a salt it's usually smaller, and in an alloy it also counts how the atoms share the space.", "Our own script averages the atoms' charges, and gives any maximum of the density on a bond between two like atoms of a non-metal or metalloid to those atoms.", "Electrons between the atoms, as in an electride, count as an atom's unless the density has a maximum there.", "The remaining notes are on the crystal's structure and ground state.", "A real form can lie above another if it is made at high pressure or temperature. DFT can also misrank two forms, as r²SCAN puts rutile above anatase, and hcp Co above bcc."], "caution": "The crystal's structure or ground state is in some doubt; see the notes after the results.", "values": {"mean_charges_e": {"Ti": 1.45, "Rh": -0.66, "As": -0.8}, "mean_basin_volumes_Å3": {"Ti": 10.3, "Rh": 17.0, "As": 17.5}}, "structure": {"cell": {"a": 6.363, "b": 3.811, "c": 7.392}, "sites": [["Ti", "4c", 0.0318, 0.25, 0.1821], ["Rh", "4c", 0.1427, 0.25, 0.5643], ["As", "4c", 0.2485, 0.25, 0.8783]], "relaxed_in": "r²SCAN", "starting_structure": "a measured one from the Crystallography Open Database"}, "ground_state": {"method": "r²SCAN", "program": "our DFT code", "energy_above_hull_meV_per_atom": 53, "magnetic_order": "none"}, "notes_on_the_results": {"notes": ["The remaining notes are on the crystal's structure and ground state.", "The crystal lies 53 meV per atom above another structure of this formula, one from OQMD in space group F-43m.", "The ground state's bands, in r²SCAN, touch or overlap only slightly, and that functional can close a real gap."]}, "run_times": {"this_property": ["Our DFT code, r²SCAN single point with Bader charges (12 atoms, 500 k-points): 54 s on 4 vCPUs (AMD EPYC)."]}}